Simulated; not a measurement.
{"formula": "C2H8Co2O8P2", "space_group": "P2_1/c", "property": "Bader charges", "method": {"name": "r²SCAN+rVV10, with Bader's analysis of the density", "program": "our DFT code", "known_error": "In our tests on over 100 crystals, our DFT code's and VASP's mean charges of an element differed by 0.01 e in the median, and by about 0.3 e at most, in perchlorates, where our DFT code's match a calculation with all the electrons."}, "notes": ["Sites are numbered by element in the order of the structure's list, and are given only where an element's atoms differ by 0.05 e or more.", "A Bader charge is not an oxidation state: in a salt it's usually smaller, and in an alloy it also counts how the atoms share the space.", "Our own script averages the atoms' charges, and gives any maximum of the density on a bond between two like atoms of a non-metal or metalloid to those atoms.", "The remaining notes are on the crystal's structure and ground state.", "Without a U, the gap in r²SCAN+rVV10 of a compound with moments on an open d shell can be several times too narrow.", "r²SCAN+rVV10 can choose the wrong magnetic order, or give one to a crystal that really has none."], "structure": {"cell": {"a": 5.633, "b": 4.733, "c": 15.357, "beta": 101.92}, "sites": [["Co", "4e", 0.2417, 0.1046, 0.2337], ["H", "4e", 0.0474, 0.5324, 0.1391], ["H", "4e", 0.233, 0.5532, 0.5054], ["H", "4e", 0.3234, 0.5343, 0.1392], ["H", "4e", 0.3515, 0.2759, 0.9818], ["C", "4e", 0.3734, 0.0475, 0.9762], ["P", "4e", 0.3108, 0.5356, 0.3597], ["O", "4e", 0.0682, 0.1125, 0.8166], ["O", "4e", 0.1829, 0.09, 0.6337], ["O", "4e", 0.3059, 0.6481, 0.8469], ["O", "4e", 0.4943, 0.6138, 0.6829]], "relaxed_in": "r²SCAN+rVV10", "starting_structure": "a measured one from the Crystallography Open Database"}, "values": {"mean_charges_e": {"Co": 1.43, "H": 0.35, "C": -0.68, "P": 3.65, "O": -1.45}, "charges_of_unlike_sites_e": {"H1": 0.63, "H2": 0.05, "H3": 0.63, "H4": 0.07, "O1": -1.51, "O2": -1.23, "O3": -1.53, "O4": -1.51}, "mean_basin_volumes_Å3": {"Co": 9.3, "H": 4.4, "C": 10.5, "P": 3.4, "O": 14.6}}, "ground_state": {"method": "r²SCAN+rVV10", "program": "our DFT code", "energy_above_hull_meV_per_atom": 43, "magnetic_order": "antiferromagnetic"}, "run_times": {"this_property": ["Our DFT code, r²SCAN+rVV10 single point with Bader charges (44 atoms, 100 k-points, spin-polarised): 3.1 min on 16 vCPUs (AMD EPYC)."]}}